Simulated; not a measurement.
{"formula": "Mg2Ni6N", "space_group": "Fm-3m", "property": "magnetic ground state among collinear orders", "method": {"name": "r²SCAN", "program": "dft", "known_error": "On metals of V to Ni other than oxides and halides in our tests, it told rightly whether a magnet has a net moment or is an antiferromagnet in 82 of 96, made strong magnets' net moments 14% too large on average, and gave moments to 13 of 22 that have no magnetic order. Its competing phases and elements may have used any of our builds. Put on one zero, their energies agreed within 0.13 meV per atom in nine of ten, but about one magnetic run in fifty ended in another state."}, "notes": ["The moments are spins alone, and a site's is that within a sphere whose radius is about 0.4 of its atom's shortest bond.", "The polarisation is averaged over about 0.1 eV.", "Moments that are too large can reverse the polarisation's sign, as they do in iron.", "In our tests r²SCAN made most magnetic metals' net moments too large, a few by over half. A weak moment can be several times too large, and even a large one may not be real."], "caution": "Some of these results are doubtful; see the notes after them.", "structure": {"cell": {"a": 7.35}, "sites": [["Mg", "8c", 0.25, 0.25, 0.25], ["Ni", "24e", 0.2552, 0, 0], ["N", "4a", 0, 0, 0]], "relaxed_in": "r²SCAN", "starting_structure": "a calculated one from the Alexandria database"}, "values": {"magnetic_order": "ferromagnetic", "kind_of_order_is_decided_in_this_method": false, "net_moment_μB_per_formula_unit": 0.79, "magnetisation_T": 0.092, "site_moments_μB": {"Ni": 0.14, "N": 0.05}, "spin_polarisation_at_fermi_level_percent": 52, "list_of_orders": [{"order": "parallel spins", "energy_meV_per_magnetic_atom": 0}, {"order": "no moments", "energy_meV_per_magnetic_atom": 1.9}]}, "ground_state": {"method": "r²SCAN", "program": "dft", "energy_above_hull_meV_per_atom": 113}, "notes_on_the_results": {"notes": ["By their coarse meshes of k-points, the list's energies can be several meV off.", "The magnetic order is undecided, since the lowest states are too close to rank with confidence. One of them has no moments, and the values are for another. The pairs that N bridges at over 140° are Ni–N–Ni at 3.75 Å (180°). DFT often gives a metal weak moments that the real one lacks, so this one's may not be real.", "This is the lowest state found from seven collinear starts. The list's distances and energies, per Ni, are from rougher runs with fewer k-points, on the structure relaxed from parallel spins. With the full k-points, and relaxed only where that promised a gain, the best other state lies 2.1 meV per Ni higher."]}}